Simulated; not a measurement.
{"formula": "SrY2O4", "space_group": "Cmcm", "property": "point defect", "of": {"defect": "O vacancy", "site": ["O", "4c", 0, 0.4545, 0.25]}, "method": {"name": "DD-RSH-CAM supercell at one k-point, with the atoms held where r²SCAN left them after a search in PBEsol, and corrected for its size", "program": "VASP 6.6.1, with our DFT code for the band gap and the permittivities, and pydefect 0.10.1 for the correction", "known_error": "Seven anion vacancies' levels were 0.2 eV from measured ones on average."}, "notes": ["In our tests on nine oxides of Zn, Cd or main-group metals, DD-RSH-CAM's gap was always wider than the measured one, by 0.7 eV on average. So this gap may be too wide, and levels may lie nearer one edge or both than is given.", "The remaining notes are on the crystal's structure and ground state.", "The gap in r²SCAN is typically 20 to 30% too narrow, by our tests."], "caution": "Some of these results are doubtful; see the notes after them.", "structure": {"cell": {"a": 3.363, "b": 11.15, "c": 11.096}, "sites": [["Sr", "4c", 0, 0.1128, 0.25], ["Y", "8f", 0, 0.3669, 0.0727], ["O", "4a", 0, 0, 0], ["O", "4c", 0, 0.4545, 0.25], ["O", "8f", 0, 0.2645, 0.6087]], "relaxed_in": "r²SCAN", "starting_structure": "a calculated one from the Alexandria database"}, "values": {"host_band_gap_eV": 6.17, "stable_charges": [2, 1, 0], "further_charges_may_be_stable": true, "transition_levels": [{"charges": "+2/+1", "above_valence_band_eV": 3.85, "below_conduction_band_eV": 2.32}, {"charges": "+1/0", "above_valence_band_eV": 5.4, "below_conduction_band_eV": 0.77}]}, "ground_state": {"method": "r²SCAN", "program": "our DFT code", "energy_above_hull_meV_per_atom": 32, "magnetic_order": "none"}, "notes_on_the_results": {"notes": ["Charges from +2 to 0 were calculated, in a supercell of 70 atoms whose images lie 10.1 Å apart. There, at one mean-value k-point, away from Γ, VASP relaxed seven defect structures with PBEsol, and then, with r²SCAN, the best at each charge that the defect held. A relaxation stops, often at its first step in the second functional, once it is predicted to gain under 4 meV more in the first or 8 meV in the second, and that gain is counted. One that runs out of steps may have up to 50 meV left. The size correction (after Kumagai and Oba) uses a static permittivity of 16.2 to 19.2 by axis. Of three sites it is on the one that is lowest at a charge of +2, by 0.32 and 1.15 eV in PBEsol. Its other charges were started only there, and on another site its levels may differ.", "VASP then ran DD-RSH-CAM on three of the defect's structures and on the perfect cell, with the atoms held. Those are the states that were stable in r²SCAN or might become so, and the hybrid hasn't tested any other charge. The valence-band top is the perfect cell's highest level, moved by r²SCAN's step from its k-point to the true top, and the gap of 6.2 eV is DD-RSH-CAM's by our DFT code. DD-RSH-CAM's share of exact exchange falls from 100% at short range to 26% at long range, which is the inverse of the crystal's electronic permittivity, and is half way between at 0.3 Å.", "As the Fermi level rises through the gap, the defect's charge goes from +2 to +1, then 0. (+2/+1) lies 3.85 eV above the valence-band top and 2.32 eV below the conduction-band bottom. (+1/0) lies 5.40 eV above the valence-band top and 0.77 eV below the conduction-band bottom. No negative state was found to be stable in the gap.", "Counting from the valence-band top, the study from r²SCAN's energies, in HSE06's gap of 4.7 eV, has (+2/+1) at 2.93 eV; (+1/0) at 4.51 eV. That puts (+2/+1) 1.77 eV and (+1/0) 0.19 eV below HSE06's conduction-band bottom.", "At a charge of +2, its 2 nearest Y (at first 2.20 Å away) move about 0.25 Å outwards, and its 2 nearest Sr (at first 2.44 Å away) move about 0.15 Å outwards. At a charge of +1, with one unpaired electron and 56% of the atoms' spin on two Y, its 2 nearest Y (at first 2.20 Å away) move about 0.15 Å outwards, and its 2 nearest Sr (at first 2.44 Å away) move about 0.1 Å outwards. At a charge of 0, its 2 nearest Y (at first 2.20 Å away) move about 0.05 Å outwards, and its 2 nearest Sr (at first 2.44 Å away) move about 0.05 Å outwards.", "At a charge of +2, DD-RSH-CAM leaves a force of 0.8 eV/Å, net of any in the perfect cell, on an atom, so that state might gain up to some tenths of an eV by relaxing.", "No run was made at a negative charge, since the search stops where PBEsol shows no level of the defect's own for more electrons, so such a state isn't ruled out.", "The remaining notes are on the crystal's structure and ground state.", "The crystal lies 32 meV per atom above another structure of this formula, a measured one (COD 2002282) in space group Pnma."]}, "run_times": {"this_property": ["Our DFT code, r²SCAN DFPT permittivity and Born charges with their ground state (14 atoms, 48 k-points, further k-points of its own for the field's response): 13 s on 16 vCPUs (AMD EPYC).", "Our DFT code, RPA@r²SCAN dielectric matrix at one q-point with its ground state (14 atoms, 3 k-points, 868 empty bands, 150 eV screening cutoff): 13 s on 16 vCPUs (AMD EPYC).", "Our DFT code, DD-RSH-CAM single point (14 atoms, 24 k-points): 28 s on 16 vCPUs (AMD EPYC).", "Our DFT code, DD-RSH-CAM's screened stand-in single point with band energies (14 atoms, 24 k-points, bands at 1 k-point): 40 s on 16 vCPUs (AMD EPYC).", "Our DFT code, r²SCAN single point (14 atoms, 48 k-points): 9 s on 4 vCPUs (AMD EPYC).", "Our DFT code, HSE06 single point with band energies (14 atoms, 24 k-points, bands at 1 k-point): 30 s on 16 vCPUs (AMD EPYC).", "Our DFT code, r²SCAN single point with band energies (14 atoms, 96 k-points, bands at 4 k-points): 13 s on 4 vCPUs (AMD EPYC).", "Our DFT code, r²SCAN DFPT Γ-point phonons, permittivity and Born charges with their ground state (14 atoms, 48 k-points, further k-points of its own for the field's response): 28 s on 16 vCPUs (AMD EPYC).", "pydefect, finite-size charge corrections, 9 runs: 1 to 3 s each on 4 vCPUs (AMD EPYC), summing to 22 s.", "Its runs, timed or not, include those on the perfect crystal, and the semilocal search for the defect's structures."]}}